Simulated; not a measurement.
{"formula": "Pd4SnSi", "space_group": "Pnma", "property": "electric field gradients and quadrupole couplings", "method": {"name": "r²SCAN", "program": "our DFT code", "known_error": "In our tests on 74 crystals, 83 quadrupole couplings of various elements lay typically 10% from the measured ones, and within 25% four times in five, though small ones can be far off."}, "notes": ["The gradients are for atoms at rest. Vzz is the tensor's principal value of largest size. A coupling is the size of eQVzz/h, for the isotope's tabulated quadrupole moment Q (Stone, IAEA, INDC(NDS)-0833, 2021). A site's number counts its element's sites in the structure's order.", "Spin–orbit coupling is left out, which can move the gradients at and beside Sn. In our tests it moved some heavy elements' by next to nothing, and Bi's in Bi₂Se₃ by over half."], "caution": "Some of these results are doubtful; see the notes after them.", "structure": {"cell": {"a": 6.789, "b": 3.483, "c": 15.909}, "sites": [["Pd", "4c", 0.0032, 0.25, 0.065], ["Pd", "4c", 0.0619, 0.25, 0.7951], ["Pd", "4c", 0.1248, 0.25, 0.3517], ["Pd", "4c", 0.1332, 0.25, 0.5447], ["Sn", "4c", 0.2521, 0.25, 0.1895], ["Si", "4c", 0.2502, 0.25, 0.9439]], "relaxed_in": "r²SCAN", "starting_structure": "a calculated one from the Alexandria database"}, "values": {"sites": {"Pd1": {"Vzz_1e21_V_per_m2": -4.74, "asymmetry": 0.79, "Vzz_axis": "at 85° to its shortest bond (to Si)", "isotope": "105Pd", "quadrupole_coupling_size_MHz": 75.7, "highest_NQR_line_MHz": 20.7}, "Pd2": {"Vzz_1e21_V_per_m2": -1.57, "asymmetry": 0.79, "Vzz_axis": "towards a neighbouring Si", "isotope": "105Pd", "quadrupole_coupling_size_MHz": 25.1, "highest_NQR_line_MHz": 6.86}, "Pd3": {"Vzz_1e21_V_per_m2": -4.65, "asymmetry": 0.2, "Vzz_axis": "at 82° to its shortest bond (to Si)", "isotope": "105Pd", "quadrupole_coupling_size_MHz": 74.3, "highest_NQR_line_MHz": 22.1}, "Pd4": {"Vzz_1e21_V_per_m2": -3.61, "asymmetry": 0.39, "Vzz_axis": "towards a neighbouring Si", "isotope": "105Pd", "quadrupole_coupling_size_MHz": 57.6, "highest_NQR_line_MHz": 16.8}, "Sn": {"Vzz_1e21_V_per_m2": 11.7, "asymmetry": 0.61}, "Si": {"Vzz_1e21_V_per_m2": 0.94, "asymmetry": 0.17}}}, "ground_state": {"method": "r²SCAN", "program": "our DFT code", "energy_above_hull_meV_per_atom": 9, "magnetic_order": "none"}, "notes_on_the_results": {"notes": ["At Pd2, a coarser mesh of k-points changes the gradient by 5%.", "By Löwdin's projections, Pd1's d orbitals hold 9.32 electrons, and dxy + dx²−y² − (dxz + dyz)/2 − dz² is −0.02, with z along the axis of Vzz; Pd3's d orbitals hold 9.34 electrons, and dxy + dx²−y² − (dxz + dyz)/2 − dz² is −0.04, with z along the axis of Vzz; Pd4's d orbitals hold 9.34 electrons, and dxy + dx²−y² − (dxz + dyz)/2 − dz² is −0.03, with z along the axis of Vzz. These counts move charge from anions to cations, so they compare only between sites with like neighbours, and to about 0.03 electron. A positive imbalance makes Vzz more positive, but uneven p orbitals, which aren't counted, often outweigh it.", "The gradient at Pd1, Pd2, Pd3 and Pd4 is what is left of large parts that cancel. In our repeats of gradients over 0.3 × 10²¹ V/m² that passed our other checks, our DFT code's and VASP's sizes differed by over a quarter at 3 of 36 sites of Pd and 12 of 55 of Pt.", "At Sn and Si, a coarser mesh of k-points may change the gradient by up to a quarter, or by 0.04 × 10²¹ V/m² where it is small."]}, "run_times": {"this_property": ["Our DFT code, r²SCAN single point with electric field gradients, 2 runs (24 atoms): 29 s (224 k-points) and 57 s (504 k-points) on 16 vCPUs (Intel Xeon).", "Our DFT code, r²SCAN single point (24 atoms, 224 k-points): 59 s on 16 vCPUs (Intel Xeon).", "Together these used 39 vCPU-minutes."]}}